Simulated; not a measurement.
{"material": "amorphous Si₁O₀.₄₄N₁.₀₄ on Si₃Ge", "family": "amorphous insulators on silicon, germanium and other cubic channels", "design": {"channel": "Si3Ge", "host": "Si", "guest": null, "share": 0.1, "nitrogen": 0.7}, "what": "one periodic stack of amorphous Si₁O₀.₄₄N₁.₀₄ and Si₃Ge(001), with two interfaces", "formula": "Ge24N70O31Si124", "method": "A stack is periodic, with two abrupt interfaces on Si₃Ge(001), and has no native oxide, interlayer, hydrogen or fixed charge. The insulator has just enough extra anions to take the electrons of the faces' cut bonds. The channel is an unstrained, ordered cell of eight atoms, and not a random alloy. The insulator was melted and quenched between the faces by the learned potential PET-MAD, with every mass set to 25 u, under restraints that keep the channel whole, its back bonds free of anions, the anions apart and the film unpolarised. Then r²SCAN relaxed it for up to about eight steps at one k-point, with the channel's inner planes held, and lined up the two sides by the potentials at their atoms. The insulator's edges are medians over 5 cells of the glass alone, which PET-MAD quenched and r²SCAN relaxed. They are from PBE0 with 1/ε∞ of exact exchange, in one snapshot of PET-MAD's zero-point and 300 K vibrations. The channel's edges are HSE06's at r²SCAN's lattice, with the valence edge raised as spin–orbit coupling raises r²SCAN's. The code is our DFT code, but for the channel's lattice and spin–orbit shift and the glass's ε∞, which are VASP's.", "check_against_measurements": {"summary": "This method failed its check, against internal photoemission from one group on 12 channels and photoemission from seven groups on silicon. Between channels, a change in the insulator's conduction edge over the channel's valence edge was 0.68 eV off (root mean square), where 0.5 was allowed and predicting no change gives 0.70. A change of insulator was 0.69 eV off for electrons, against 0.64, and 0.87 for holes, against 0.92. Without silica, both were about twice as far off as predicting no change. Against internal photoemission, the conduction edges of insulators other than silica lay 0.5 eV too low on silicon, on average, and 0.5 eV too high on germanium. Barriers for holes were 0.7 eV too high on average, and Al₂O₃'s and HfO₂'s on silicon 0.9 to 2.3 eV too high. Nine of the alloy channels weren't compared, SiGe among them. The channel's gap, which the barrier for electrons subtracts, is unchecked, as are the density, the permittivity and the bonds.", "properties": {}}, "caveats": ["The potential feels no long-range field, and it sets where the ions near the interface end up, and so the interface's dipole. Melting eight pairs again in r²SCAN moved their mean barriers by up to 0.7 eV, and the standard errors leave that out.", "A stack has a gap if r²SCAN gives it over 0.3 eV at its one k-point. The others are averaged in, and the mean is unsound if they are the majority.", "By our own rule, a cell is partly crystallised if its cations' strongest Bragg peak is over half a perfect crystal's. Glassy ones have 0.15 to 0.4 of it, and some lie between.", "The hybrid's gaps of these glasses can miss those of real films by about 2 eV either way. Silica's is 9.9 eV against a measured 8.9 (Afanas'ev and Stesmans, 2000)."], "against_photoemission": "This very pair wasn't compared. In the check's Si₀.₅₇Hf₀.₄₃O₁.₂₆N₀.₄₉ on Si, the insulator's conduction edge over the channel's valence edge is 0.38 eV above one group's measured value, and the barrier for holes is 0.60 eV above one group's measured value. Nitrogen moves the valence edge, and this design may miss by another amount.", "this_stack": {"electron_barrier_ev": null, "hole_barrier_ev": null, "r2scan_gap_at_one_k_point_ev": 0.094}, "mean_of_all_stacks": {"electron_barrier_ev": null, "hole_barrier_ev": null, "percent_with_a_gap": 30.0}, "partly_crystallised": false, "strongest_bragg_peak_of_the_cations": 0.175, "mean_atom_of_the_channel_faces": {"bonds_to_insulator_anions": 2.125, "bonds_to_insulator_cations": 0.188, "bonds_along_the_face": 0.0, "share_with_under_four_bonds": 0.0}, "largest_force_left_ev_angstrom": 0.295, "quench_ps": 13.8, "structure_from_learned_potential": {"lattice_angstrom": [[10.99, 0.0, 0.0], [0.0, 10.99, 0.0], [0.0, 0.0, 31.762]], "sites_fractional": [["Si", 0.0238, 0.0243, 0.4391], ["Si", 0.249, 0.2219, 0.43], ["Si", 0.0027, 0.4865, 0.4339], ["Si", 0.2865, 0.7701, 0.4379], ["Si", 0.477, 0.979, 0.4252], ["Si", 0.812, 0.2675, 0.4382], ["Si", 0.5319, 0.5218, 0.428], ["Si", 0.7421, 0.7157, 0.4373], ["Ge", 0.14, 0.3745, 0.3912], ["Si", 0.3738, 0.117, 0.3827], ["Ge", 0.1269, 0.8698, 0.3964], ["Si", 0.3883, 0.635, 0.39], ["Ge", 0.64, 0.3562, 0.395], ["Si", 0.8933, 0.1254, 0.391], ["Ge", 0.6352, 0.8654, 0.3928], ["Si", 0.8857, 0.6234, 0.3916], ["Si", 0.0078, 0.2537, 0.3465], ["Ge", 0.2417, 0.9924, 0.3447], ["Si", 0.0017, 0.752, 0.3483], ["Ge", 0.2578, 0.5072, 0.3472], ["Si", 0.5035, 0.2494, 0.3466], ["Ge", 0.7549, 0.0033, 0.3487], ["Si", 0.5065, 0.7549, 0.3453], ["Ge", 0.7548, 0.5002, 0.3474], ["Si", 0.1236, 0.1264, 0.3028], ["Si", 0.3764, 0.3736, 0.3028], ["Si", 0.1236, 0.6264, 0.3028], ["Si", 0.3764, 0.8736, 0.3028], ["Si", 0.6236, 0.1264, 0.3028], ["Si", 0.8764, 0.3736, 0.3028], ["Si", 0.6236, 0.6264, 0.3028], ["Si", 0.8764, 0.8736, 0.3028], ["Si", 0.9986, 0.0014, 0.2605], ["Si", 0.2514, 0.2486, 0.2605], ["Si", 0.9986, 0.5014, 0.2605], ["Si", 0.2514, 0.7486, 0.2605], ["Si", 0.4986, 0.0014, 0.2605], ["Si", 0.7514, 0.2486, 0.2605], ["Si", 0.4986, 0.5014, 0.2605], ["Si", 0.7514, 0.7486, 0.2605], ["Ge", 0.1236, 0.3736, 0.2172], ["Si", 0.3764, 0.1264, 0.2172], ["Ge", 0.1236, 0.8736, 0.2172], ["Si", 0.3764, 0.6264, 0.2172], ["Ge", 0.6236, 0.3736, 0.2172], ["Si", 0.8764, 0.1264, 0.2172], ["Ge", 0.6236, 0.8736, 0.2172], ["Si", 0.8764, 0.6264, 0.2172], ["Si", 0.9986, 0.2486, 0.173], ["Ge", 0.2514, 0.0014, 0.173], ["Si", 0.9986, 0.7486, 0.173], ["Ge", 0.2514, 0.5014, 0.173], ["Si", 0.4986, 0.2486, 0.173], ["Ge", 0.7514, 0.0014, 0.173], ["Si", 0.4986, 0.7486, 0.173], ["Ge", 0.7514, 0.5014, 0.173], ["Si", 0.1236, 0.1264, 0.1298], ["Si", 0.3764, 0.3736, 0.1298], ["Si", 0.1236, 0.6264, 0.1298], ["Si", 0.3764, 0.8736, 0.1298], ["Si", 0.6236, 0.1264, 0.1298], ["Si", 0.8764, 0.3736, 0.1298], ["Si", 0.6236, 0.6264, 0.1298], ["Si", 0.8764, 0.8736, 0.1298], ["Si", 0.9968, 0.9975, 0.0858], ["Si", 0.2505, 0.2505, 0.0859], ["Si", 0.9936, 0.5108, 0.086], ["Si", 0.2494, 0.7481, 0.0889], ["Si", 0.4914, 0.0087, 0.0914], ["Si", 0.7412, 0.2548, 0.0856], ["Si", 0.4973, 0.4988, 0.084], ["Si", 0.7499, 0.7499, 0.0868], ["Ge", 0.1049, 0.3652, 0.0451], ["Si", 0.3906, 0.1329, 0.0439], ["Ge", 0.138, 0.8731, 0.0415], ["Si", 0.3627, 0.6256, 0.045], ["Ge", 0.6217, 0.3799, 0.0341], ["Si", 0.8595, 0.1163, 0.0465], ["Ge", 0.6073, 0.8778, 0.0514], ["Si", 0.8882, 0.6548, 0.0395], ["Si", 0.9476, 0.2636, 0.0044], ["Ge", 0.2705, 0.0026, 0.001], ["Si", 0.9388, 0.803, 0.9771], ["Ge", 0.2299, 0.4954, 0.0031], ["Si", 0.5351, 0.2077, 0.9914], ["Ge", 0.7304, 0.9878, 0.0021], ["Si", 0.463, 0.7812, 0.0089], ["Ge", 0.7804, 0.509, 0.9955], ["N", 0.1247, 0.1422, 0.4528], ["N", 0.507, 0.9409, 0.9112], ["N", 0.1478, 0.5382, 0.9534], ["Si", 0.8501, 0.6698, 0.9083], ["Si", 0.7949, 0.1575, 0.8464], ["N", 0.7416, 0.0295, 0.878], ["O", 0.8816, 0.604, 0.8649], ["N", 0.16, 0.8623, 0.6584], ["Si", 0.1052, 0.1711, 0.5833], ["O", 0.7267, 0.2183, 0.7212], ["Si", 0.1061, 0.864, 0.7083], ["Si", 0.1026, 0.6366, 0.7484], ["N", 0.5528, 0.4321, 0.6127], ["O", 0.0127, 0.562, 0.7154], ["Si", 0.5402, 0.1761, 0.829], ["N", 0.7228, 0.5957, 0.6067], ["Si", 0.0522, 0.0632, 0.8367], ["Si", 0.7681, 0.5076, 0.5612], ["N", 0.1903, 0.0999, 0.8107], ["Si", 0.8966, 0.305, 0.9287], ["N", 0.7838, 0.3469, 0.5669], ["N", 0.6627, 0.4358, 0.7633], ["N", 0.4422, 0.6298, 0.5811], ["Si", 0.193, 0.1437, 0.5031], ["O", 0.018, 0.4532, 0.818], ["N", 0.4129, 0.2679, 0.8321], ["N", 0.2089, 0.3077, 0.9173], ["N", 0.3231, 0.8224, 0.6071], ["Si", 0.8999, 0.0997, 0.5156], ["Si", 0.3333, 0.5991, 0.8815], ["O", 0.0809, 0.886, 0.5755], ["N", 0.8136, 0.2048, 0.4886], ["O", 0.2397, 0.7024, 0.4818], ["N", 0.7898, 0.2439, 0.8948], ["N", 0.3963, 0.4551, 0.9025], ["Si", 0.4562, 0.3257, 0.7269], ["Si", 0.139, 0.6934, 0.9429], ["Si", 0.6759, 0.7374, 0.9507], ["N", 0.4376, 0.2107, 0.9475], ["Si", 0.4941, 0.7151, 0.718], ["O", 0.1778, 0.7357, 0.7217], ["N", 0.7022, 0.7677, 0.8952], ["Si", 0.3541, 0.9265, 0.5082], ["Si", 0.4448, 0.3309, 0.6267], ["N", 0.7756, 0.8415, 0.9733], ["Si", 0.1973, 0.9508, 0.7874], ["N", 0.1973, 0.551, 0.5528], ["N", 0.8809, 0.5776, 0.5385], ["N", 0.2182, 0.0678, 0.6012], ["O", 0.5631, 0.1632, 0.884], ["N", 0.1865, 0.0734, 0.958], ["N", 0.0685, 0.0822, 0.8904], ["N", 0.6075, 0.8404, 0.5932], ["N", 0.4152, 0.0509, 0.5363], ["Si", 0.133, 0.6311, 0.5087], ["N", 0.8179, 0.8197, 0.5637], ["Si", 0.2005, 0.1508, 0.9109], ["O", 0.3816, 0.3985, 0.761], ["O", 0.3512, 0.3972, 0.9852], ["N", 0.5759, 0.236, 0.5167], ["Si", 0.9176, 0.4631, 0.854], ["N", 0.5279, 0.7306, 0.9624], ["Si", 0.4503, 0.0896, 0.9113], ["O", 0.9733, 0.9497, 0.9703], ["N", 0.2095, 0.9763, 0.5095], ["Si", 0.8443, 0.7595, 0.7029], ["O", 0.1088, 0.7722, 0.9884], ["Si", 0.2648, 0.398, 0.5568], ["Si", 0.0316, 0.4222, 0.7017], ["Si", 0.1131, 0.5661, 0.8205], ["N", 0.8601, 0.3716, 0.9769], ["N", 0.3207, 0.0957, 0.8835], ["Si", 0.9587, 0.8203, 0.7866], ["Si", 0.545, 0.0859, 0.5095], ["N", 0.653, 0.1147, 0.9666], ["O", 0.4052, 0.7946, 0.688], ["N", 0.9687, 0.1919, 0.9563], ["Si", 0.8547, 0.2345, 0.5988], ["O", 0.4225, 0.8158, 0.5315], ["Si", 0.4148, 0.8106, 0.9329], ["Si", 0.2889, 0.767, 0.6581], ["N", 0.2232, 0.2442, 0.5533], ["N", 0.0325, 0.6842, 0.794], ["N", 0.3834, 0.5403, 0.8295], ["Si", 0.677, 0.4789, 0.8151], ["Si", 0.2815, 0.4602, 0.6624], ["Si", 0.0358, 0.0574, 0.9442], ["O", 0.6329, 0.6174, 0.4471], ["Si", 0.3461, 0.5348, 0.7785], ["O", 0.8059, 0.7552, 0.481], ["N", 0.3192, 0.8648, 0.796], ["O", 0.7999, 0.412, 0.8311], ["N", 0.9398, 0.3139, 0.7046], ["Si", 0.8009, 0.3005, 0.6854], ["N", 0.2673, 0.6125, 0.6489], ["Si", 0.4478, 0.3191, 0.4943], ["Si", 0.5937, 0.7092, 0.8562], ["N", 0.4605, 0.0568, 0.8095], ["Si", 0.6951, 0.138, 0.9153], ["N", 0.3698, 0.8808, 0.9807], ["N", 0.2831, 0.7232, 0.9177], ["Si", 0.6542, 0.277, 0.7591], ["Si", 0.6955, 0.7482, 0.7794], ["Si", 0.0684, 0.9377, 0.5266], ["Si", 0.1287, 0.4445, 0.9091], ["Si", 0.3289, 0.1296, 0.8305], ["Si", 0.6395, 0.5229, 0.6451], ["Si", 0.7448, 0.751, 0.6093], ["N", 0.6608, 0.6321, 0.8167], ["O", 0.0339, 0.7507, 0.5157], ["O", 0.5853, 0.4175, 0.8485], ["N", 0.5634, 0.8108, 0.7561], ["N", 0.795, 0.1093, 0.5615], ["Si", 0.4599, 0.7867, 0.58], ["Si", 0.7072, 0.9301, 0.5618], ["Si", 0.3471, 0.1317, 0.5785], ["N", 0.5806, 0.6086, 0.6892], ["Si", 0.1913, 0.9172, 0.6087], ["O", 0.9254, 0.14, 0.8249], ["Si", 0.6381, 0.9139, 0.8788], ["N", 0.046, 0.1075, 0.5371], ["Si", 0.5151, 0.4989, 0.5639], ["N", 0.9604, 0.8322, 0.7288], ["N", 0.4805, 0.4022, 0.4525], ["N", 0.9795, 0.729, 0.9298], ["Si", 0.353, 0.3451, 0.9376], ["N", 0.5784, 0.8514, 0.834], ["N", 0.1729, 0.5522, 0.8705], ["N", 0.756, 0.6026, 0.9458], ["N", 0.9797, 0.4009, 0.8981], ["N", 0.9526, 0.9727, 0.4871], ["O", 0.6436, 0.9778, 0.5194], ["N", 0.4082, 0.4112, 0.5363], ["N", 0.4068, 0.3704, 0.6791], ["N", 0.0016, 0.2438, 0.6093], ["O", 0.8121, 0.8304, 0.7972], ["O", 0.6347, 0.5107, 0.535], ["N", 0.3811, 0.8887, 0.4554], ["Si", 0.4671, 0.8963, 0.7964], ["N", 0.8071, 0.7882, 0.6556], ["N", 0.0491, 0.9251, 0.8108], ["O", 0.0739, 0.5333, 0.4765], ["Si", 0.2965, 0.5895, 0.5954], ["O", 0.7769, 0.2253, 0.6423], ["N", 0.1952, 0.5418, 0.7753], ["Si", 0.4377, 0.4113, 0.8525], ["N", 0.4476, 0.1928, 0.6095], ["O", 0.1633, 0.9698, 0.737], ["Si", 0.8784, 0.7205, 0.5251], ["O", 0.409, 0.6252, 0.7459], ["N", 0.303, 0.4206, 0.6098], ["O", 0.8951, 0.3895, 0.4454], ["O", 0.4718, 0.6848, 0.8836], ["Si", 0.6912, 0.5371, 0.7208], ["O", 0.5362, 0.0735, 0.459], ["N", 0.3185, 0.2303, 0.4795], ["O", 0.1706, 0.4042, 0.689], ["N", 0.7707, 0.665, 0.7391], ["N", 0.6802, 0.2018, 0.8081], ["Si", 0.7242, 0.2448, 0.532], ["N", 0.7304, 0.4416, 0.6805]]}, "structure_after_r2scan": {"lattice_angstrom": [[10.99, 0.0, 0.0], [0.0, 10.99, 0.0], [0.0, 0.0, 31.762]], "sites_fractional": [["Si", 0.0212, 0.0234, 0.4373], ["Si", 0.2463, 0.2209, 0.4297], ["Si", 0.0012, 0.4847, 0.4331], ["Si", 0.2864, 0.766, 0.437], ["Si", 0.4762, 0.9772, 0.4245], ["Si", 0.8091, 0.2688, 0.4367], ["Si", 0.5321, 0.5127, 0.4276], ["Si", 0.7386, 0.7113, 0.436], ["Ge", 0.14, 0.3741, 0.391], ["Si", 0.3741, 0.1176, 0.3829], ["Ge", 0.1269, 0.8678, 0.3965], ["Si", 0.3898, 0.6312, 0.3898], ["Ge", 0.6444, 0.3612, 0.3921], ["Si", 0.8905, 0.1252, 0.39], ["Ge", 0.6345, 0.8642, 0.393], ["Si", 0.8861, 0.6233, 0.3914], ["Si", 0.0071, 0.2534, 0.3461], ["Ge", 0.2421, 0.9927, 0.3446], ["Si", 0.0017, 0.7518, 0.3477], ["Ge", 0.2577, 0.5074, 0.3466], ["Si", 0.5047, 0.2505, 0.3464], ["Ge", 0.7534, 0.0022, 0.3479], ["Si", 0.5054, 0.7537, 0.3452], ["Ge", 0.7576, 0.5005, 0.3462], ["Si", 0.1236, 0.1264, 0.3028], ["Si", 0.3764, 0.3736, 0.3028], ["Si", 0.1236, 0.6264, 0.3028], ["Si", 0.3764, 0.8736, 0.3028], ["Si", 0.6236, 0.1264, 0.3028], ["Si", 0.8764, 0.3736, 0.3028], ["Si", 0.6236, 0.6264, 0.3028], ["Si", 0.8764, 0.8736, 0.3028], ["Si", 0.9986, 0.0014, 0.2605], ["Si", 0.2514, 0.2486, 0.2605], ["Si", 0.9986, 0.5014, 0.2605], ["Si", 0.2514, 0.7486, 0.2605], ["Si", 0.4986, 0.0014, 0.2605], ["Si", 0.7514, 0.2486, 0.2605], ["Si", 0.4986, 0.5014, 0.2605], ["Si", 0.7514, 0.7486, 0.2605], ["Ge", 0.1236, 0.3736, 0.2172], ["Si", 0.3764, 0.1264, 0.2172], ["Ge", 0.1236, 0.8736, 0.2172], ["Si", 0.3764, 0.6264, 0.2172], ["Ge", 0.6236, 0.3736, 0.2172], ["Si", 0.8764, 0.1264, 0.2172], ["Ge", 0.6236, 0.8736, 0.2172], ["Si", 0.8764, 0.6264, 0.2172], ["Si", 0.9986, 0.2486, 0.173], ["Ge", 0.2514, 0.0014, 0.173], ["Si", 0.9986, 0.7486, 0.173], ["Ge", 0.2514, 0.5014, 0.173], ["Si", 0.4986, 0.2486, 0.173], ["Ge", 0.7514, 0.0014, 0.173], ["Si", 0.4986, 0.7486, 0.173], ["Ge", 0.7514, 0.5014, 0.173], ["Si", 0.1236, 0.1264, 0.1298], ["Si", 0.3764, 0.3736, 0.1298], ["Si", 0.1236, 0.6264, 0.1298], ["Si", 0.3764, 0.8736, 0.1298], ["Si", 0.6236, 0.1264, 0.1298], ["Si", 0.8764, 0.3736, 0.1298], ["Si", 0.6236, 0.6264, 0.1298], ["Si", 0.8764, 0.8736, 0.1298], ["Si", 0.9911, 0.005, 0.0883], ["Si", 0.2508, 0.2504, 0.0855], ["Si", 0.9944, 0.5097, 0.0857], ["Si", 0.2457, 0.7511, 0.089], ["Si", 0.4916, 0.0078, 0.091], ["Si", 0.7394, 0.2555, 0.0853], ["Si", 0.4944, 0.4994, 0.0838], ["Si", 0.7511, 0.7492, 0.0864], ["Ge", 0.1042, 0.3637, 0.044], ["Si", 0.3875, 0.1287, 0.0429], ["Ge", 0.1275, 0.8851, 0.0471], ["Si", 0.3586, 0.6268, 0.0446], ["Ge", 0.6191, 0.3802, 0.0331], ["Si", 0.857, 0.1167, 0.0459], ["Ge", 0.6056, 0.8743, 0.0507], ["Si", 0.8905, 0.6542, 0.0388], ["Si", 0.9469, 0.2619, 0.0035], ["Ge", 0.2634, 0.9965, 0.0013], ["Si", 0.9477, 0.7982, 0.9752], ["Ge", 0.2274, 0.4965, 0.0021], ["Si", 0.5319, 0.2055, 0.9911], ["Ge", 0.7301, 0.9829, 0.0018], ["Si", 0.4596, 0.7794, 0.0081], ["Ge", 0.7797, 0.5083, 0.9949], ["N", 0.1217, 0.1402, 0.4519], ["N", 0.5013, 0.9391, 0.9094], ["N", 0.1478, 0.5357, 0.9512], ["Si", 0.8463, 0.6666, 0.9068], ["Si", 0.7911, 0.1574, 0.8458], ["N", 0.7369, 0.0283, 0.8768], ["O", 0.8766, 0.6, 0.8632], ["N", 0.1531, 0.8601, 0.6571], ["Si", 0.1023, 0.166, 0.5825], ["O", 0.7276, 0.2163, 0.7208], ["Si", 0.0991, 0.8652, 0.707], ["Si", 0.1002, 0.6361, 0.7468], ["N", 0.5466, 0.4263, 0.6129], ["O", 0.0107, 0.5603, 0.7141], ["Si", 0.5371, 0.1733, 0.8284], ["N", 0.7173, 0.5928, 0.6061], ["Si", 0.0487, 0.0628, 0.8359], ["Si", 0.7629, 0.5031, 0.5607], ["N", 0.1869, 0.0986, 0.81], ["Si", 0.8942, 0.3036, 0.9281], ["N", 0.7812, 0.3422, 0.5664], ["N", 0.6641, 0.4345, 0.7626], ["N", 0.4425, 0.6268, 0.5804], ["Si", 0.1892, 0.1422, 0.5024], ["O", 0.0137, 0.4529, 0.8161], ["N", 0.4105, 0.2655, 0.8307], ["N", 0.2067, 0.3058, 0.9167], ["N", 0.305, 0.7954, 0.604], ["Si", 0.8957, 0.099, 0.5138], ["Si", 0.3324, 0.5966, 0.8803], ["O", 0.0706, 0.8829, 0.5737], ["N", 0.8085, 0.2042, 0.4874], ["O", 0.2363, 0.7014, 0.4811], ["N", 0.7865, 0.2421, 0.8943], ["N", 0.3932, 0.4525, 0.901], ["Si", 0.4534, 0.3218, 0.7271], ["Si", 0.1369, 0.69, 0.9392], ["Si", 0.6758, 0.7356, 0.9504], ["N", 0.4342, 0.2099, 0.9469], ["Si", 0.4896, 0.7129, 0.7165], ["O", 0.1745, 0.7349, 0.7187], ["N", 0.6994, 0.7668, 0.8944], ["Si", 0.3506, 0.9255, 0.5068], ["Si", 0.4379, 0.3218, 0.6261], ["N", 0.7781, 0.8341, 0.9745], ["Si", 0.1928, 0.9505, 0.7865], ["N", 0.1959, 0.5552, 0.5536], ["N", 0.8747, 0.5743, 0.5377], ["N", 0.2154, 0.0583, 0.5993], ["O", 0.5592, 0.1617, 0.8834], ["N", 0.1832, 0.0703, 0.9574], ["N", 0.0671, 0.0802, 0.8894], ["N", 0.6042, 0.8401, 0.5923], ["N", 0.4115, 0.0493, 0.5349], ["Si", 0.1306, 0.6291, 0.508], ["N", 0.8123, 0.8167, 0.5623], ["Si", 0.1989, 0.149, 0.9106], ["O", 0.3784, 0.3963, 0.7607], ["O", 0.3491, 0.3989, 0.9841], ["N", 0.5707, 0.2359, 0.5159], ["Si", 0.9149, 0.4595, 0.8528], ["N", 0.5267, 0.7326, 0.9614], ["Si", 0.4465, 0.0883, 0.9112], ["O", 0.9699, 0.9468, 0.9673], ["N", 0.2059, 0.9742, 0.5087], ["Si", 0.8383, 0.7593, 0.7018], ["O", 0.1088, 0.7673, 0.9833], ["Si", 0.2614, 0.3987, 0.5602], ["Si", 0.0314, 0.4194, 0.7016], ["Si", 0.1086, 0.566, 0.8192], ["N", 0.861, 0.3715, 0.9761], ["N", 0.3184, 0.0951, 0.8828], ["Si", 0.9539, 0.8201, 0.7853], ["Si", 0.5409, 0.0862, 0.5083], ["N", 0.6497, 0.1116, 0.9656], ["O", 0.3992, 0.7908, 0.6858], ["N", 0.9655, 0.1896, 0.9554], ["Si", 0.8506, 0.2287, 0.598], ["O", 0.4174, 0.815, 0.5312], ["Si", 0.4114, 0.8102, 0.9321], ["Si", 0.2754, 0.7568, 0.6605], ["N", 0.2193, 0.2415, 0.5536], ["N", 0.0299, 0.6852, 0.7921], ["N", 0.3805, 0.5382, 0.8282], ["Si", 0.6756, 0.4769, 0.8144], ["Si", 0.2793, 0.4535, 0.6613], ["Si", 0.0333, 0.056, 0.9431], ["O", 0.6312, 0.6128, 0.4464], ["Si", 0.3429, 0.533, 0.7773], ["O", 0.8019, 0.7532, 0.48], ["N", 0.3147, 0.8641, 0.7945], ["O", 0.797, 0.4067, 0.8305], ["N", 0.9381, 0.3121, 0.7025], ["Si", 0.7986, 0.2981, 0.6842], ["N", 0.2623, 0.6052, 0.6481], ["Si", 0.4383, 0.3221, 0.4946], ["Si", 0.5923, 0.7073, 0.8555], ["N", 0.457, 0.0542, 0.8086], ["Si", 0.692, 0.1357, 0.9147], ["N", 0.365, 0.8775, 0.98], ["N", 0.2823, 0.7213, 0.9149], ["Si", 0.6532, 0.276, 0.7581], ["Si", 0.6907, 0.7474, 0.7788], ["Si", 0.0635, 0.9376, 0.5246], ["Si", 0.1266, 0.4419, 0.9078], ["Si", 0.3258, 0.1275, 0.8299], ["Si", 0.6339, 0.5181, 0.6442], ["Si", 0.74, 0.7485, 0.6079], ["N", 0.6584, 0.6301, 0.8158], ["O", 0.0288, 0.7463, 0.514], ["O", 0.5826, 0.4154, 0.8473], ["N", 0.5578, 0.8084, 0.7551], ["N", 0.7903, 0.1049, 0.5601], ["Si", 0.4617, 0.7815, 0.5782], ["Si", 0.7057, 0.9315, 0.5603], ["Si", 0.3439, 0.1276, 0.5775], ["N", 0.5772, 0.6059, 0.6887], ["Si", 0.1811, 0.9095, 0.6066], ["O", 0.9215, 0.1394, 0.8242], ["Si", 0.6335, 0.9123, 0.8779], ["N", 0.0413, 0.106, 0.536], ["Si", 0.5096, 0.4928, 0.5643], ["N", 0.9557, 0.8311, 0.7275], ["N", 0.457, 0.415, 0.4554], ["N", 0.9766, 0.7249, 0.9265], ["Si", 0.3503, 0.3445, 0.937], ["N", 0.5755, 0.8488, 0.8328], ["N", 0.1703, 0.5504, 0.8689], ["N", 0.7531, 0.5992, 0.9443], ["N", 0.9778, 0.3971, 0.8964], ["N", 0.9488, 0.9725, 0.4853], ["O", 0.6387, 0.9762, 0.5182], ["N", 0.4024, 0.4056, 0.5389], ["N", 0.406, 0.363, 0.6794], ["N", 0.9968, 0.2343, 0.6091], ["O", 0.8075, 0.8306, 0.7958], ["O", 0.6295, 0.5032, 0.5351], ["N", 0.3791, 0.8866, 0.4543], ["Si", 0.4629, 0.894, 0.7954], ["N", 0.8025, 0.7866, 0.6542], ["N", 0.0442, 0.9253, 0.8094], ["O", 0.0726, 0.5292, 0.4762], ["Si", 0.2896, 0.6229, 0.5933], ["O", 0.7724, 0.222, 0.6416], ["N", 0.1924, 0.543, 0.7742], ["Si", 0.4349, 0.4092, 0.8512], ["N", 0.4446, 0.1824, 0.6098], ["O", 0.1597, 0.9684, 0.7358], ["Si", 0.8737, 0.717, 0.5238], ["O", 0.4036, 0.6231, 0.7441], ["N", 0.2973, 0.4008, 0.6122], ["O", 0.8933, 0.3892, 0.4453], ["O", 0.4718, 0.6793, 0.8822], ["Si", 0.6891, 0.5356, 0.7199], ["O", 0.534, 0.0737, 0.4579], ["N", 0.3126, 0.2285, 0.4796], ["O", 0.1716, 0.4028, 0.691], ["N", 0.7659, 0.6654, 0.7379], ["N", 0.6763, 0.2001, 0.8072], ["Si", 0.7185, 0.2432, 0.5308], ["N", 0.7264, 0.4389, 0.6798]]}, "definitions": "The barrier for holes is the channel's valence edge less the insulator's, and that for electrons is the insulator's conduction edge less the channel's. By our own rule, the glass's valence edge passes over one filled level for every 20 anions, which in oxides usually puts it 0.2 to 0.7 eV under the highest, and with nitrogen can put it further. Its conduction edge passes over up to as many empty levels that are spread over fewer than ten atoms.", "notes_on_the_results": {"why_null": "Most of this design's stacks have no gap, so charge can cross their interfaces and pin the line-up. The mean barriers are left null, as are those of each stack with no gap."}, "run_times": ["r²SCAN and HSE06 on the channel's crystal in our DFT code (8 atoms): 120 s on 16 vCPUs (Intel Xeon).", "melt, quench and vibrations of the glass with PET-MAD, 6 runs (129 atoms): 2,822 to 3,154 s each on 4 vCPUs (AMD EPYC).", "r²SCAN relaxation of the glass in our DFT code, 5 runs (129 atoms): 83 to 142 s each on 16 vCPUs (AMD EPYC, Intel Xeon).", "levels of the glass in our DFT code, once with HSE06 and twice with dielectric-dependent PBE0, 5 runs (129 atoms): 141 to 441 s each on 16 vCPUs (AMD EPYC, Intel Xeon).", "r²SCAN relaxation of the glass in our DFT code, with no result: 363 s on 16 vCPUs (Intel Xeon).", "melt and quench of the insulator on the channel with PET-MAD, 10 runs (249 atoms): 1,221 to 1,538 s each on 16 vCPUs (AMD EPYC).", "r²SCAN relaxation of the stack in our DFT code, 10 runs (249 atoms): 135 to 434 s each on 16 vCPUs (AMD EPYC, Intel Xeon)."]}